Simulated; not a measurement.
{"formula": "TlFeCl3", "space_group": "C2/m", "property": "magnetic ordering temperature, exchange couplings and magnons", "method": {"name": "r²SCAN+U+rVV10 (U = 2.5 eV on Fe) fit to collinear orders' energies, with a classical Monte Carlo", "program": "The DFT code and UppASD 6.0.2", "known_error": "On oxides and fluorides with a U it was mostly too low, and came within a quarter of the measured ordering temperature for 7 of 9 in our first test but only 1 of 11 in a second, where it gave 0.1 to 2 times the measured one, and it was far too high for a ferromagnetic iodide."}, "notes": ["The couplings are from the energies of collinear orders, with the relaxed crystal held. 13 runs were made, in cells of up to 20 atoms. The k-meshes have 16 to 36 points.", "The Curie–Weiss temperature is much rougher than an ordering temperature, and can have the wrong sign where couplings compete.", "With the same couplings, quantum spins S would have mean-field and Curie–Weiss temperatures (S + 1)/S times as large as these classical ones.", "With a U the couplings and magnons may still be too strong. Classical spins order too low, which can hide that in the temperature.", "The values leave out spin–orbit coupling.", "The remaining notes are on the crystal's structure and ground state.", "In our tests on five chlorides and bromides, the gap in r²SCAN with a U was up to 1.5 eV too narrow.", "r²SCAN+U+rVV10 can choose the wrong magnetic order, or give one to a crystal that really has none."], "caution": "Some of these results are doubtful; see the notes after them.", "structure": {"cell": {"a": 12.257, "b": 9.582, "c": 4.681, "beta": 91.28}, "sites": [["Tl", "4i", 0.2108, 0, 0.2399], ["Fe", "4g", 0, 0.3216, 0], ["Cl", "4i", 0.3956, 0, 0.7609], ["Cl", "8j", 0.1274, 0.2083, 0.7443]], "relaxed_in": "r²SCAN+U+rVV10 (U = 2.5 eV on Fe)", "starting_structure": "a calculated one from the Open Quantum Materials Database"}, "values": {"neel_temperature_K": null}, "ground_state": {"method": "r²SCAN+U+rVV10", "program": "dft", "energy_above_hull_meV_per_atom": 77, "magnetic_order": "antiferromagnetic"}, "notes_on_the_results": {"notes": ["The fit is too poor for any of the figures below to be given as a value. Such a misfit comes from couplings of more than two spins, from orbitals that are filled differently in different orders, or from longer couplings than could be fitted.", "They are fitted to E = −Σ J e·e over pairs of unit vectors, so a positive J favours parallel spins. There are 5 couplings, out to 6.3 Å, which take in those of longer bonds. Of the couplings, 2 are too small to tell from none, and taken as none. The fit misses the energies by 0.13 meV per spin, where those energies span 1.4 meV per spin. The spins are Fe 4.0 μB, by the orders' net moments.", "The chief couplings in meV, each with the first atom's number of such neighbours and how their spins lie: Fe–Fe +0.79 (1 at 3.42 Å, parallel), −0.16 (2 at 4.68 Å, opposed), −0.20 (2 at 5.80 Å, opposed).", "All of one atom's couplings add up to: Fe +1.51 meV. In such a sum each counts as positive where it favours this order. In the model, parallel spins lie 0.72 meV per spin above this order, with the structure held.", "In the model this order is stable against every small turn, so no spiral, canting or other order lies lower.", "In a classical Monte Carlo (UppASD) it orders at 0.28 K, against 5.8 K in mean field. Its couplings of over a twentieth of the strongest join the spins only into chains. The Monte Carlo's figure then rests on what little holds the order together, and on the shape of the sample that was simulated, so it isn't given as a value. Whether and where the real crystal orders would also depend on quantum fluctuations and on the anisotropy, which is left out. The Curie–Weiss temperature is +0.29 K for these classical spins.", "Magnons, by UppASD's linear spin-wave theory without anisotropy: their band is 1.1 meV wide, and long waves travel at 0.25 km/s in the fastest direction. The long waves' speed in the slowest direction couldn't be settled.", "The remaining notes are on the crystal's structure and ground state.", "The crystal's relaxation moved far from the starting structure.", "The crystal's relaxation began in space group P-1 with 10 atoms in the primitive cell, and ended within 0.03 Å of the higher symmetry of space group C2/m.", "The crystal lies 77 meV per atom above another structure of this formula, one built by analogy with a form of TlMnCl₃, in space group Pnma."]}, "run_times": {"this_property": ["r²SCAN+U+rVV10 single point, 11 runs (20 atoms, spin-polarised): from 8 s to 24 s (both of those: 3×3×3 k-mesh) on 16 vCPUs, summing to 2.6 min.", "r²SCAN+U+rVV10 single point, 2 runs (10 atoms, 36 k-points, spin-polarised): 13 to 25 s each on 4 vCPUs (Intel Xeon).", "UppASD, classical Heisenberg Monte Carlo temperature scan with the model's ground state and spin waves (4 spins and 10 couplings per cell, supercells of some thousands of spins): 38 s on 16 vCPUs (AMD EPYC).", "Together these used 54 vCPU-minutes."]}}